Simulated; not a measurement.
{"formula": "LaSnOS2", "space_group": "P4/nmm", "property": "Mössbauer parameters", "of": {"nucleus": "119Sn"}, "method": {"name": "r²SCAN", "program": "dft", "known_error": "In our tests its isomer shifts missed 27 measured ones by 0.12 mm/s on average, and its splittings were typically a quarter off, and too large for tin(II)."}, "notes": ["The parameters are for atoms at rest. Velocities are for the γ ray of 23.87 keV. The splitting has the sign of eQVzz, for the excited level's tabulated quadrupole moment Q of −132 mb (Stone, IAEA, INDC(NDS)-0833, 2021).", "The isomer shift is against CaSnO₃ or SnO₂, from the density at the nucleus by a straight line that is fitted to the measured shifts of 27 sites. How well it ranks similar crystals hasn't been tested.", "Spin–orbit coupling is left out, which can move the gradients at and beside Sn. In our tests it moved some heavy elements' by next to nothing, and Bi's in Bi₂Se₃ by over half."], "structure": {"origin_choice": 2, "cell": {"a": 3.962, "c": 13.731}, "sites": [["La", "2c", 0.25, 0.25, 0.0935], ["Sn", "2c", 0.25, 0.25, 0.6215], ["O", "2a", 0.75, 0.25, 0], ["S", "2c", 0.25, 0.25, 0.3999], ["S", "2c", 0.25, 0.25, 0.7977]], "relaxed_in": "r²SCAN", "starting_structure": "a calculated one from the Alexandria database"}, "values": {"sites": {"Sn": {"isomer_shift_mm_per_s": 2.57, "quadrupole_splitting_mm_per_s": 1.64, "Vzz_1e21_V_per_m2": -19.8, "asymmetry": 0, "Vzz_axis": "along c (towards a neighbouring S)"}}}, "ground_state": {"method": "r²SCAN", "program": "dft", "energy_above_hull_meV_per_atom": 81, "magnetic_order": "none"}, "notes_on_the_results": {"notes": ["By Löwdin's projections, Sn's valence shell holds 1.56 s and 1.81 p electrons, of which the p orbital along the axis of Vzz holds 0.68 electrons, and the two across it 0.57 each on average. These counts move charge from anions to cations, so they compare only between sites with like neighbours, and to about 0.03 electron. In our tests an imbalance of under 0.2 electron followed the gradient poorly. In a few test crystals an s electron was worth about +3.6 mm/s of shift, and a p electron −0.4."]}, "run_times": {"this_property": ["r²SCAN single point with electric field gradients (10 atoms, 1,800 k-points): 12 s on 16 vCPUs (AMD EPYC).", "r²SCAN single point with electric field gradients (10 atoms, 864 k-points): 24 s on 4 vCPUs (AMD EPYC).", "r²SCAN single point (10 atoms, 400 k-points): 23 s on 4 vCPUs (AMD EPYC).", "Together these used 6.3 vCPU-minutes."]}}